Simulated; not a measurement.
{"formula": "Sc3Fe7Al2", "space_group": "R-3m", "property": "magnetic moments under pressure", "method": {"name": "r²SCAN, from cells of slightly less and more volume with the shape and atoms relaxed, at 0 K", "program": "dft", "known_error": "In our tests of r²SCAN on three strongly magnetic metals, the net moment's fall with pressure was within 12% of the measured one in two of them, but three times too small in YFe₂, and in 29 crystals whose d ln m/d ln V was 1 or more, another meta-GGA found no magnetic order in half, and typically differed by a factor of two in the rest."}, "notes": ["The remaining notes are on the crystal's structure and ground state.", "r²SCAN puts the magnetic metals Cr, Fe and Co too low in energy beside many of their compounds, so one that has been made can seem unstable, most of all where that element is among its competing phases.", "r²SCAN can give a metal moments that are too large, or that the real one lacks, and can choose the wrong order."], "values": {"log_moment_slope_with_log_volume": 1.05, "hydrostatic_bulk_modulus_GPa": 113}, "structure": {"cell": {"a": 5.028, "c": 24.074}, "sites": [["Sc", "3a", 0, 0, 0], ["Sc", "6c", 0, 0, 0.1416], ["Fe", "3b", 0, 0, 0.5], ["Fe", "18h", 0.1664, 0.8336, 0.2486], ["Al", "6c", 0, 0, 0.3329]], "relaxed_in": "r²SCAN", "starting_structure": "a guess, made by putting other elements into a known structure and scaling its cell"}, "ground_state": {"method": "r²SCAN", "program": "dft", "energy_above_hull_meV_per_atom": 25, "magnetic_order": "ferrimagnetic"}, "notes_on_the_results": {"notes": ["With 2% less and more volume (steps of 0.02 in ln V), and the shape and atoms relaxed, in the same magnetic order, the pressure changes by +2.41 and −2.12 GPa, which is a bulk modulus of 113 GPa. Each 1% of volume changes a by 0.32% and c by 0.35%.", "The integral of the spin density's size, which is 1.83 μB per atom, changes by −2.04% when squeezed and by +2.14% when stretched, so d ln m/d ln V is 1.05. The net moment changes by −0.208 and +0.272 μB per formula unit."]}, "run_times": {"this_property": ["r²SCAN relaxation in a fixed cell, 5 runs (12 atoms, 500 k-points, spin-polarised): from 26 s to 50 s (both of those: 3 steps) on 16 vCPUs (Intel Xeon), summing to 3.3 min."]}}